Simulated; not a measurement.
{"property": "energy of a planar fault", "host": "BAs", "host_structure": "zinc-blende", "fault": "antiphase boundary on (1 1 0)", "series": ["The antiphase boundary on (1 1 0) in zinc-blende crystals", "Planar faults in zinc-blende BAs"], "definition": "The energy is the excess over the perfect crystal, for each unit of the fault's area. The two elements change places across the boundary, so that as built like atoms bond, as many of each. As it relaxed, its two sides moved 0.2 Å sideways from the ideal structure's.", "method": "r²SCAN, with plane waves and PAW, in a periodic cell of 72 atoms with no vacuum, and two boundaries in its 61 Å. The learned potential PET-MAD relaxed 4 shaken starts, and 4 in cells doubled in the plane. r²SCAN relaxed the ideal structure, the potential's lowest and a shake of the best, with the atoms and the cell's third vector free. No atom was added or removed. The plane waves faded out smoothly about a cutoff of 390 eV, with Gaussian smearing of 0.01 eV, and energies are taken to zero width. It was relaxed on 8×6×1 k-points, and its energy is on 14×10×1. The DFT code's search for lower electronic states ran on each final structure, and included magnetic ones. HSE06, PBEsol and LDA repeated it as single points on r²SCAN's structures, at 300, 300 and 300 eV. The structures were scaled by 0.997 for PBEsol and 0.989 for LDA, which brings the pure host to that functional's own volume. HSE06 took the coarser mesh, and its energies add r²SCAN's change from that to the finer one. TASK gave band edges alone. There is no spin–orbit coupling, and no vibration or temperature. Neighbours are listed out to 2.53 Å, or to 1.22 times the nearest one's distance if that is more.", "known_errors": "Boundaries of this sort haven't been checked against measurements. Cells half as long again moved 14 faults' energies by 1.2 mJ/m² (0.5%) on average, and at most by 9 (2.5%). A search with about three times the starts changed none of 19 boundaries drawn at random.", "fault_energy_mJ_per_m2": {"r2SCAN": 314, "HSE06": 332, "PBEsol": 284, "LDA": 301}, "agreement": "The methods agree on the sign. They span 48, or 16% of their mean size.", "band_edges": {"about": "These are one-electron levels of the repeated cell, with no exciton. Each shift is from the perfect crystal's edge, aligned by the atoms' potentials midway between faults, and a narrowing over the gap means that the bands overlap. r²SCAN looked for the edges at the crystal's valleys and along lines of the plane's zone, and the other functionals took its best k-points, which are in the cell's first two reciprocal vectors. A share is a level's within 4 Å of a fault's middle, where 22% of the atoms lie. A level that the fault binds weakly or repels depends on the faults' spacing. A shift away from the gap comes from the repetition, and a lone fault has none. Against 12 measured falls of an exciton's energy at stacking faults, HSE06's narrowing had a median error of 23% (0.03 eV). It was within 15% for six of seven faults in 4H-SiC and 78% too large for the (4,1) fault, and 31 to 52% too small in GaN, ZnO and GaAs. Other boundaries' levels weren't checked. Cells half as long again moved five narrowings by 0.02 eV (14%) on average, and more than doubled 3C-SiC's, which is polar.", "HSE06": {"perfect_gap_eV": 1.827, "narrowing_eV": 0.328, "last_filled_level": {"shift_eV": 0.042, "share_near_a_fault": 0.27, "k_in_the_plane": [0.0, 0.0]}, "first_empty_level": {"shift_eV": -0.286, "share_near_a_fault": 0.74, "k_in_the_plane": [0.475, 0.0]}}, "r2SCAN": {"perfect_gap_eV": 1.375, "narrowing_eV": 0.326, "last_filled_level": {"shift_eV": 0.033, "share_near_a_fault": 0.26, "k_in_the_plane": [0.0, 0.0]}, "first_empty_level": {"shift_eV": -0.293, "share_near_a_fault": 0.75, "k_in_the_plane": [0.475, 0.0]}}, "TASK": {"perfect_gap_eV": 1.59, "narrowing_eV": 0.357, "last_filled_level": {"shift_eV": 0.025, "share_near_a_fault": 0.24, "k_in_the_plane": [0.0, 0.0]}, "first_empty_level": {"shift_eV": -0.332, "share_near_a_fault": 0.76, "k_in_the_plane": [0.475, 0.0]}}, "agreement_on_the_narrowing": "The methods agree on the sign. They span 0.031, or 9% of their mean size."}, "at_the_fault_r2SCAN": {"energy_for_each_cell_of_the_plane_meV": 317.0, "area_of_that_cell_ang2": 16.19, "on_the_coarser_mesh_mJ_per_m2": 314, "expansion_along_the_normal_ang": 0.004, "nearest_inequivalent_atoms": [{"element": "As", "height_ang": -4.24, "neighbours_ang": "2 B at 2.067, 2 B at 2.072", "bader_charge_e": -0.21}, {"element": "B", "height_ang": -4.22, "neighbours_ang": "2 As at 2.072, 2 As at 2.079", "bader_charge_e": 0.21}, {"element": "B", "height_ang": -2.56, "neighbours_ang": "1 As at 2.053, 3 As at 2.070", "bader_charge_e": 0.21}, {"element": "As", "height_ang": -2.51, "neighbours_ang": "2 B at 2.071, 1 B at 2.081, 1 B at 2.116", "bader_charge_e": -0.22}, {"element": "As", "height_ang": -0.93, "neighbours_ang": "1 B at 2.053, 2 B at 2.072, 1 As at 2.408", "bader_charge_e": -0.23}, {"element": "B", "height_ang": -0.74, "neighbours_ang": "1 B at 1.734, 2 As at 2.072, 1 As at 2.116", "bader_charge_e": 0.24}]}, "starts_on_the_coarser_mesh_r2SCAN": [{"start": "the ideal structure", "atoms": 72, "energy_mJ_per_m2": 314, "sideways_move_from_the_ideal_ang": 0.23, "ended": "as the one given"}, {"start": "the potential's lowest", "atoms": 72, "energy_mJ_per_m2": 314, "sideways_move_from_the_ideal_ang": 0.23}, {"start": "a shake of the best", "atoms": 72, "energy_mJ_per_m2": 314, "sideways_move_from_the_ideal_ang": 0.23}], "perfect_crystal_r2SCAN": {"space_group": "F-43m (216)", "unstrained_cell_to_which_the_indices_refer": {"a_ang": 4.785, "b_ang": 4.785, "c_ang": 4.785, "alpha": 90.0, "beta": 90.0, "gamma": 90.0}, "bulk_modulus_at_fixed_shape_and_sites_GPa": 141, "unstrained_gap_eV": 1.38, "atoms": [{"element": "B", "neighbours_ang": "4 As at 2.072", "bader_charge_e": 0.21}, {"element": "As", "neighbours_ang": "4 B at 2.072", "bader_charge_e": -0.21}]}, "structure_r2SCAN": {"space_group": "Pnnm (58)", "cell_ang": [[3.383, 0.0, 0.0], [0.0, 4.785, 0.0], [0.0, 0.0, 60.907]], "atoms_ang": ["B 1.692 2.278 0.842", "As 0.000 3.475 0.841", "B 0.000 -0.114 2.532", "As 1.692 1.082 2.533", "B 1.692 2.279 4.225", "As 0.000 3.475 4.224", "B 0.000 -0.114 5.915", "As 1.692 1.082 5.918", "B 1.692 2.279 7.611", "As 0.000 3.475 7.605", "B 0.000 -0.114 9.293", "As 1.692 1.082 9.305", "B 1.692 2.277 11.004", "As 0.000 3.474 10.979", "B 0.000 -0.109 12.661", "As 1.692 1.085 12.710", "B 1.692 2.243 14.481", "As 0.000 3.425 14.289", "As 0.000 0.164 16.155", "B 1.692 1.345 15.964", "As 1.692 2.503 17.734", "B 0.000 3.698 17.784", "As 0.000 0.114 19.465", "B 1.692 1.311 19.440", "As 1.692 2.506 21.139", "B 0.000 3.702 21.151", "As 0.000 0.114 22.839", "B 1.692 1.310 22.834", "As 1.692 2.506 24.527", "B 0.000 3.702 24.530", "As 0.000 0.114 26.221", "B 1.692 1.310 26.219", "As 1.692 2.506 27.911", "B 0.000 3.702 27.912", "As 0.000 0.114 29.603", "B 1.692 1.310 29.603", "As 1.692 2.506 31.294", "B 0.000 3.702 31.295", "As 0.000 0.114 32.987", "B 1.692 1.310 32.986", "As 1.692 2.506 34.677", "B 0.000 3.702 34.679", "As 0.000 0.114 36.371", "B 1.692 1.310 36.368", "As 1.692 2.506 38.058", "B 0.000 3.702 38.064", "As 0.000 0.114 39.759", "B 1.692 1.310 39.747", "As 1.692 2.507 41.433", "B 0.000 3.704 41.458", "As 0.000 0.111 43.163", "B 1.692 1.305 43.114", "As 1.692 2.556 44.743", "B 0.000 3.738 44.934", "B 0.000 -0.149 46.417", "As 1.692 1.033 46.608", "B 1.692 2.283 48.237", "As 0.000 3.477 48.188", "B 0.000 -0.115 49.894", "As 1.692 1.082 49.919", "B 1.692 2.279 51.605", "As 0.000 3.474 51.593", "B 0.000 -0.114 53.287", "As 1.692 1.082 53.293", "B 1.692 2.278 54.983", "As 0.000 3.475 54.980", "B 0.000 -0.114 56.673", "As 1.692 1.083 56.674", "B 1.692 2.278 58.365", "As 0.000 3.475 58.364", "B 0.000 -0.114 60.056", "As 1.692 1.082 60.057"]}, "run_times": ["r²SCAN relaxation of the perfect crystal, in the DFT code (2 atoms): 7 s on 8 vCPUs (AMD EPYC).", "a search of a boundary's structures on the learned potential PET-MAD (72 atoms): 63 s on 16 vCPUs (AMD EPYC).", "r²SCAN relaxation of a fault, with single points of it and of the perfect crystal, in the DFT code (72 atoms): 1,668 s on 16 vCPUs (AMD EPYC 9755).", "HSE06 single points on r²SCAN's structures, in the DFT code (72 atoms): 650 s on 32 vCPUs (Intel Xeon).", "PBEsol search for the perfect crystal's volume, in the DFT code (2 atoms): 7 s on 8 vCPUs (AMD EPYC).", "PBEsol single points on r²SCAN's structures, in the DFT code, 2 runs (72 atoms): 92 to 159 s each on 16 vCPUs (Intel Xeon Platinum 8488C).", "LDA search for the perfect crystal's volume, in the DFT code (2 atoms): 5 s on 8 vCPUs (Intel Xeon).", "LDA single points on r²SCAN's structures, in the DFT code, 2 runs (72 atoms): 65 to 131 s each on 16 vCPUs (Intel Xeon 6975P-C).", "TASK single points on r²SCAN's structures, in the DFT code, 2 runs (72 atoms): 122 to 200 s each on 16 vCPUs (AMD EPYC)."]}